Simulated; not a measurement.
{"formula": "SrSn2Cl6·5H2O", "space_group": "C2/c", "property": "phonon spectrum", "method": {"name": "harmonic phonons by finite displacements in r²SCAN+rVV10", "program": "The DFT code for the forces and phonopy 4.13 for the interpolation, with our own scripts for the force constants and sums", "known_error": "In our tests of r²SCAN on insulators without moments, the highest optical frequency at Γ, without any longitudinal shift, was typically 1.3% from the measured one (91 crystals) and the entropy at 298 K 1.2% (62), with nine in ten within about 6 and 4%, but one soft polar mode was 30% too low."}, "notes": ["The force constants are from frozen waves at 6 distinct wavevectors, on a superlattice that is at least 17 Å across.", "The LO–TO splitting is from Born charges and ε∞ found by perturbation theory with r²SCAN.", "The optical frequencies at Γ are without the shift of the longitudinal modes.", "The sums over the modes are given whether or not the crystal survives to each temperature, and leave out anharmonicity and thermal expansion.", "An instability between the calculated wavevectors could be missed, as could a weak one to a uniform strain.", "The Debye temperature is that of a Debye spectrum with the same mean frequency, and can lie far from the usual one, which rests on the sound waves.", "The dispersion's lines are in the reciprocal axes of the conventional cell, and run from Γ up to the wave that doubles the primitive cell. A point with * is interpolated, which is least sure for the lowest branches, and can make a real mode imaginary. At ζ = 0 the longitudinal modes have their shift for that direction. Only the lowest and the highest modes are listed, and … stands for the rest.", "Wavevectors q are in the reciprocal axes of the conventional cell.", "The values leave out spin–orbit coupling.", "The remaining notes are on the crystal's structure and ground state.", "The gap in r²SCAN+rVV10 is typically 20 to 30% too narrow, by our tests."], "values": {"has_imaginary_modes": false, "highest_frequency_cm-1": 3693, "optical_frequencies_at_gamma_cm-1": [40, 42, 49, 49, 54, 58, 59, 61, 64, 72, 73, 74, 76, 76, 78, 78, 80, 81, 81, 85, 90, 93, 93, 99, 100, 104, 108, 112, 117, 120, 121, 121, 124, 126, 131, 133, 134, 136, 140, 141, 144, 149, 151, 156, 156, 168, 169, 176, 178, 179, 181, 186, 187, 190, 193, 194, 195, 197, 198, 202, 203, 205, 212, 213, 216, 220, 224, 224, 225, 229, 232, 238, 239, 242, 250, 255, 264, 265, 272, 310, 314, 321, 329, 340, 353, 433, 438, 442, 450, 460, 464, 470, 482, 482, 487, 507, 514, 514, 520, 563, 570, 579, 589, 594, 594, 598, 605, 686, 696, 696, 708, 1601, 1604, 1604, 1612, 1625, 1625, 1629, 1633, 1636, 1637, 3545, 3546, 3546, 3547, 3571, 3572, 3578, 3582, 3582, 3583, 3596, 3598, 3602, 3603, 3623, 3623, 3676, 3676, 3677, 3677], "highest_longitudinal_frequency_at_gamma_cm-1": 3693, "frequencies_at_zone_boundary_cm-1": {"q = (1/2, 1/2, 1/2)": [29, 36, 38, 43, 46, 48, 50, 53, 54, 59, 62, 66, 71, 73, 74, 75, 76, 78, 80, 82, 84, 88, 88, 91, 92, 97, 98, 100, 105, 111, 114, 116, 117, 122, 124, 126, 128, 128, 132, 133, 139, 141, 144, 145, 148, 150, 156, 158, 171, 174, 176, 176, 177, 178, 182, 183, 189, 190, 194, 198, 198, 200, 202, 205, 212, 212, 213, 216, 219, 224, 224, 225, 230, 239, 242, 244, 247, 250, 256, 259, 269, 269, 312, 312, 334, 339, 347, 350, 435, 436, 442, 449, 462, 469, 470, 479, 484, 493, 506, 517, 521, 546, 573, 574, 582, 587, 591, 594, 600, 601, 695, 695, 698, 702, 1602, 1604, 1606, 1608, 1625, 1625, 1631, 1632, 1637, 1637, 3543, 3545, 3548, 3552, 3568, 3571, 3580, 3581, 3584, 3585, 3598, 3598, 3603, 3603, 3622, 3625, 3676, 3677, 3679, 3683], "q = (0, 0, 1/2)": [30, 30, 36, 36, 48, 48, 50, 50, 56, 56, 64, 64, 72, 72, 72, 72, 77, 77, 80, 80, 85, 85, 87, 87, 94, 94, 101, 101, 109, 109, 116, 116, 119, 119, 122, 122, 127, 127, 134, 134, 141, 141, 144, 144, 150, 150, 160, 160, 171, 171, 174, 174, 177, 177, 181, 181, 188, 188, 196, 196, 200, 200, 209, 209, 213, 213, 216, 216, 219, 219, 225, 225, 234, 234, 242, 242, 247, 247, 258, 258, 269, 269, 312, 312, 336, 336, 354, 354, 440, 440, 446, 446, 467, 467, 475, 475, 488, 488, 510, 510, 530, 530, 570, 570, 585, 585, 594, 594, 601, 601, 694, 694, 701, 701, 1603, 1603, 1607, 1607, 1625, 1625, 1632, 1632, 1636, 1636, 3545, 3545, 3547, 3547, 3572, 3572, 3582, 3582, 3584, 3584, 3598, 3598, 3601, 3601, 3623, 3623, 3677, 3677, 3683, 3683], "q = (1, 0, 0)": [30, 38, 40, 40, 42, 48, 49, 50, 54, 56, 63, 67, 69, 71, 75, 75, 77, 79, 81, 82, 82, 83, 89, 90, 94, 95, 103, 105, 106, 108, 110, 116, 117, 121, 124, 126, 130, 134, 135, 136, 138, 141, 142, 145, 147, 148, 156, 159, 177, 177, 178, 179, 181, 182, 184, 185, 188, 188, 192, 194, 197, 202, 202, 206, 208, 210, 211, 213, 224, 224, 224, 225, 236, 236, 238, 244, 244, 250, 250, 264, 268, 272, 310, 314, 324, 331, 345, 350, 430, 434, 438, 459, 464, 469, 471, 477, 488, 488, 504, 516, 522, 529, 574, 576, 581, 582, 587, 594, 596, 613, 683, 697, 697, 710, 1602, 1604, 1604, 1610, 1625, 1625, 1631, 1632, 1635, 1639, 3543, 3545, 3547, 3560, 3567, 3571, 3579, 3580, 3582, 3587, 3596, 3597, 3603, 3609, 3621, 3627, 3676, 3676, 3677, 3680], "q = (1/2, 1/2, 0)": [30, 32, 34, 35, 42, 47, 51, 52, 56, 60, 60, 64, 65, 68, 70, 73, 77, 78, 79, 85, 88, 88, 92, 92, 95, 95, 97, 99, 103, 106, 108, 117, 119, 121, 122, 125, 130, 134, 135, 136, 137, 140, 144, 145, 148, 151, 155, 155, 173, 174, 178, 178, 180, 182, 186, 186, 188, 193, 195, 196, 197, 199, 204, 204, 206, 210, 212, 216, 220, 221, 225, 228, 230, 238, 238, 244, 250, 251, 254, 262, 268, 275, 310, 315, 327, 327, 344, 352, 433, 438, 440, 452, 465, 467, 472, 478, 485, 488, 511, 512, 519, 524, 570, 573, 583, 587, 590, 595, 599, 607, 685, 696, 697, 709, 1602, 1603, 1608, 1608, 1624, 1625, 1632, 1633, 1636, 1638, 3544, 3546, 3546, 3555, 3570, 3571, 3579, 3581, 3583, 3585, 3598, 3600, 3601, 3608, 3622, 3625, 3676, 3676, 3678, 3678], "q = (1, 0, 1/2)": [36, 36, 42, 42, 44, 44, 54, 54, 59, 59, 63, 63, 73, 73, 74, 74, 78, 78, 81, 81, 87, 87, 90, 90, 93, 93, 102, 102, 104, 104, 119, 119, 121, 121, 126, 126, 127, 127, 132, 132, 141, 141, 143, 143, 147, 147, 156, 156, 172, 172, 175, 175, 184, 184, 184, 184, 188, 188, 194, 194, 195, 195, 205, 205, 210, 210, 212, 212, 226, 226, 228, 228, 233, 233, 239, 239, 250, 250, 256, 256, 270, 270, 312, 312, 334, 334, 347, 347, 433, 433, 447, 447, 463, 463, 473, 473, 491, 491, 512, 512, 537, 537, 574, 574, 583, 583, 594, 594, 600, 600, 695, 695, 701, 701, 1602, 1602, 1607, 1607, 1625, 1625, 1631, 1631, 1637, 1637, 3544, 3544, 3552, 3552, 3568, 3568, 3580, 3580, 3584, 3584, 3598, 3598, 3604, 3604, 3623, 3623, 3677, 3677, 3680, 3680]}, "dispersion_cm-1": {"(ζ, 0, 0)": {"ζ = 0": [0, 0, 0, 40, 43, 49, 49, 53, 59, 59, 61, 64, 73, 74, 75, 76, 76, 78, 80, "…", 3625, 3676, 3676, 3677, 3680], "ζ = 1/2*": [19, 22, 33, 39, 45, 49, 50, 53, 56, 58, 62, 63, 67, 68, 75, "…", 3627, 3676, 3676, 3677, 3680], "ζ = 1": [30, 38, 40, 40, 42, 48, 49, 50, 54, 56, 63, 67, 69, 71, 75, "…", 3627, 3676, 3676, 3677, 3680]}, "(0, ζ, 0)": {"ζ = 0": [0, 0, 0, 41, 42, 49, 49, 53, 58, 61, 61, 64, 72, 73, 74, 76, 76, 78, "…", 3623, 3676, 3676, 3677, 3677], "ζ = 1/2*": [25, 27, 37, 44, 46, 47, 49, 49, 52, 60, 61, 63, 69, 71, 71, "…", 3626, 3676, 3676, 3677, 3679], "ζ = 1": [30, 38, 40, 40, 42, 48, 49, 50, 54, 56, 63, 67, 69, 71, 75, "…", 3627, 3676, 3676, 3677, 3680]}, "(0, 0, ζ)": {"ζ = 0": [0, 0, 0, 40, 42, 49, 49, 53, 59, 60, 61, 64, 72, 73, 74, 76, 76, 78, "…", 3623, 3676, 3676, 3677, 3693], "ζ = 1/4*": [18, 19, 37, 38, 42, 48, 49, 54, 57, 59, 63, 64, 68, 70, 73, "…", 3623, 3676, 3677, 3679, 3690], "ζ = 1/2": [30, 30, 36, 36, 48, 48, 50, 50, 56, 56, 64, 64, 72, 72, 72, 72, 77, 77, 80, 80, 85, 85, 87, 87, 94, 94, 101, 101, 109, 109, "…", 3598, 3598, 3601, 3601, 3623, 3623, 3677, 3677, 3683, 3683]}}, "density_of_states": {"bin_width_cm-1": 200, "percent_of_modes": [43, 18, 15, 4, 0, 0, 0, 0, 7, 0, 0, 0, 0, 0, 0, 0, 0, 8, 6]}, "mean_frequency_cm-1": 807, "mean_frequency_by_element_cm-1": {"Sr": 125, "Sn": 87, "O": 373, "H": 1638, "Cl": 138}, "debye_temperature_of_the_mean_frequency_K": 1548, "widest_gap_cm-1": 1904, "branch_groups": [{"branches": 48, "range_cm-1": [0, 161], "kinetic_energy_percent": {"Cl": 49, "Sn": 21, "O": 18}}, {"branches": 34, "range_cm-1": [168, 275], "kinetic_energy_percent": {"O": 48, "Cl": 36}}, {"branches": 2, "range_cm-1": [309, 315], "kinetic_energy_percent": {"O": 78, "H": 11}}, {"branches": 4, "range_cm-1": [321, 360], "kinetic_energy_percent": {"H": 82, "O": 11}}, {"branches": 10, "range_cm-1": [430, 496], "kinetic_energy_percent": {"H": 92}}, {"branches": 12, "range_cm-1": [504, 613], "kinetic_energy_percent": {"H": 95}}, {"branches": 4, "range_cm-1": [683, 710], "kinetic_energy_percent": {"H": 92}}, {"branches": 4, "range_cm-1": [1601, 1612], "kinetic_energy_percent": {"H": 93}}, {"branches": 6, "range_cm-1": [1624, 1639], "kinetic_energy_percent": {"H": 93}}, {"branches": 4, "range_cm-1": [3543, 3560], "kinetic_energy_percent": {"H": 96}}, {"branches": 2, "range_cm-1": [3567, 3572], "kinetic_energy_percent": {"H": 96}}, {"branches": 4, "range_cm-1": [3578, 3587], "kinetic_energy_percent": {"H": 95}}, {"branches": 4, "range_cm-1": [3596, 3610], "kinetic_energy_percent": {"H": 93}}, {"branches": 2, "range_cm-1": [3621, 3628], "kinetic_energy_percent": {"H": 93}}, {"branches": 4, "range_cm-1": [3676, 3693], "kinetic_energy_percent": {"H": 93}}], "zero_point_energy_meV_per_atom": 150.1, "vibrational_free_energy_meV_per_atom": {"50 K": 150, "100 K": 147, "200 K": 133, "298 K": 112, "600 K": 16, "1000 K": -158}, "vibrational_entropy_J_per_K_mol_atoms": {"50 K": 3.1, "100 K": 8.5, "200 K": 17.3, "298 K": 23.7, "600 K": 36.5, "1000 K": 46.9}, "isochoric_heat_capacity_J_per_K_mol_atoms": {"50 K": 5.3, "100 K": 10.2, "200 K": 14.9, "298 K": 17.0, "600 K": 19.5, "1000 K": 21.1}, "isochoric_specific_heat_at_298_K_J_per_g_K": 0.651, "mean_on_site_force_constant_N_per_m": {"Sr": 115, "Sn": 80, "O": 568, "H": 274, "Cl": 48}, "rms_displacement_along_one_axis_at_298_K_Å": {"Sr": 0.124, "Sn": 0.151, "O": 0.154, "H": 0.223, "Cl": 0.16}, "rms_displacement_along_one_axis_at_0_K_Å": {"Sr": 0.047, "Sn": 0.049, "O": 0.077, "H": 0.16, "Cl": 0.067}, "rms_displacement_by_axis_at_298_K_Å": {"Sr": {"a": 0.124, "b": 0.131, "c": 0.116}, "Sn": {"a": 0.161, "b": 0.148, "c": 0.15}, "O": {"a": 0.15, "b": 0.15, "c": 0.165}, "H": {"a": 0.213, "b": 0.224, "c": 0.234}, "Cl": {"a": 0.159, "b": 0.165, "c": 0.161}}}, "structure": {"cell": {"a": 14.737, "b": 11.898, "c": 8.95, "beta": 115.77}, "sites": [["Sr", "4e", 0, 0.0076, 0.25], ["Sn", "8f", 0.1331, 0.3954, 0.9806], ["O", "4e", 0, 0.218, 0.25], ["O", "8f", 0.0757, 0.0911, 0.5627], ["O", "8f", 0.1822, 0.0737, 0.3152], ["H", "8f", 0.0573, 0.2673, 0.2741], ["H", "8f", 0.0567, 0.1702, 0.5439], ["H", "8f", 0.1489, 0.0936, 0.6241], ["H", "8f", 0.1861, 0.117, 0.2259], ["H", "8f", 0.2226, 0.1152, 0.4157], ["Cl", "8f", 0.0576, 0.3668, 0.5935], ["Cl", "8f", 0.1416, 0.1739, 0.9634], ["Cl", "8f", 0.1909, 0.3592, 0.3004]], "relaxed_in": "r²SCAN+rVV10", "starting_structure": "a calculated one from the Materials Project"}, "ground_state": {"method": "r²SCAN+rVV10", "program": "dft", "energy_above_hull_meV_per_atom": 2, "magnetic_order": "none"}, "notes_on_the_results": {"notes": ["The zone's boundary is listed only where a wave doubles the cell. The softest mode there has 67% of its kinetic energy on Sn and 27% on Cl. Sn moves furthest."]}, "run_times": {"this_property": ["r²SCAN+rVV10 single point, 330 runs: from 11 s (48 atoms, 24 k-points) to 89 s (96 atoms, 12 k-points) on 16 vCPUs, summing to 3.4 h.", "r²SCAN DFPT permittivity and Born charges with their ground state (48 atoms, 18 k-points, further k-points of its own for the field's response): 50 s on 16 vCPUs (AMD EPYC).", "phonopy, phonon spectrum and thermal properties from given force constants (48 atoms): 36 s on 4 vCPUs (Intel Xeon).", "phonopy, phonon density of states from given force constants (48 atoms): 5 s on 4 vCPUs (Intel Xeon).", "phonopy, phonon dispersion from given force constants (48 atoms): 3 s on 4 vCPUs (Intel Xeon).", "Together these used 54 vCPU-hours."]}}